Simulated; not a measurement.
{"formula": "VNi12Ge3", "space_group": "P4/mmm", "property": "orbital make-up of the electronic states", "method": {"name": "r²SCAN, with Löwdin's projections of the states", "program": "our DFT code", "known_error": "In our tests on 61 crystals, our DFT code and VASP agreed within 0.05 eV on a centre and 1 point on a share nine times in ten, but another choice of orbitals often changes a share by 10 to 60% of itself, and typically moves a centre by 0.1 eV, or by 0.3 for an early metal's d and 0.7 for a metal's p."}, "notes": ["Our DFT code projects the states on free atoms' orbitals, made orthogonal by Löwdin's method, and our own script averages over energy, so counts and shares are approximate.", "A shell's centre is the mean energy of the middle 80% of its filled states, over all its element's atoms, and its marks are the means around their 10% and 90% points. Its count includes its share of the bonds, so a formally empty shell has one too.", "Energies are from the Fermi level, and states are counted down to −12 eV, or −17 for V 3d, Ge 4s and Ge 4p. A shell may have gaps between its marks, so its centre is a mean and needn't be a level. Weight in a distant band can pull a mark far out, and the centre too.", "Densities of states are of both spins, and are converged to about 5%, except beside narrow peaks and in dips. Those at the Fermi level are averaged over about 0.1 eV, so beside a steep edge they take in its tail.", "The rest of the states lies in shells that aren't named, such as most elements' outer s, or in no orbital, as between the atoms. Most metals' empty p shells aren't projected on, so their neighbours' counts and shares take in part of that weight."], "structure": {"cell": {"a": 3.53, "c": 14.098}, "sites": [["V", "1a", 0, 0, 0], ["Ni", "1c", 0.5, 0.5, 0], ["Ni", "1d", 0.5, 0.5, 0.5], ["Ni", "2h", 0.5, 0.5, 0.2482], ["Ni", "4i", 0, 0.5, 0.1217], ["Ni", "4i", 0, 0.5, 0.3743], ["Ge", "1b", 0, 0, 0.5], ["Ge", "2g", 0, 0, 0.2513]], "relaxed_in": "r²SCAN", "starting_structure": "a calculated one from the Alexandria database"}, "values": {"filled_shells": {"V 3d": {"electrons_per_atom": 3.9, "centre_eV": -3.14, "lower_mark_eV": -5.0, "upper_mark_eV": -1.2}, "Ni 3d": {"electrons_per_atom": 8.9, "centre_eV": -2.28, "lower_mark_eV": -4.2, "upper_mark_eV": -0.8}, "Ge 4s": {"electrons_per_atom": 1.5, "centre_eV": -10.06, "lower_mark_eV": -12.0, "upper_mark_eV": -3.9}, "Ge 4p": {"electrons_per_atom": 3.1, "centre_eV": -5.14, "lower_mark_eV": -7.5, "upper_mark_eV": -2.4}}, "states_at_the_fermi_level_per_eV_per_atom": 0.29, "mean_states_per_eV_per_atom_in_ranges_from_the_fermi_level": {"−1.5 to 0 eV": 1.5, "−0.3 to 0 eV": 0.33, "0 to 0.3 eV": 0.71, "0 to 1.5 eV": 0.69}, "shares_at_the_fermi_level_percent": {"Ni 3d": 70, "V 3d": 14, "Ge 4p": 12, "the rest": 4}, "states_at_the_fermi_level_per_eV_per_atom_of_its_element": {"V 3d": 0.66, "Ni 3d": 0.27, "Ge 4s": 0.003, "Ge 4p": 0.18}}, "ground_state": {"method": "r²SCAN", "program": "our DFT code", "energy_above_hull_meV_per_atom": 1, "magnetic_order": "none"}, "notes_on_the_results": {"notes": ["Within 1.5 eV of the Fermi level the density of states, per eV and atom and averaged over about 0.1 eV, is highest (3.15) at −1.45 eV. It stays above half of that from −1.83 to −0.93 eV, which reaches beyond those 1.5 eV. Within 1.5 eV of the Fermi level it is lowest (0.26) at −0.10 eV."]}, "run_times": {"this_property": ["Our DFT code, r²SCAN single point with density of states (16 atoms, 300 k-points, 1,805-point k-mesh for the density of states): 27 s on 16 vCPUs (AMD EPYC)."]}}